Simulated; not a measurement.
{"formula": "La3Pd2Zn9", "space_group": "Immm", "property": "electric field gradients and quadrupole couplings", "method": {"name": "r²SCAN", "program": "our DFT code", "known_error": "In our tests on 74 crystals, 83 quadrupole couplings of various elements lay typically 10% from the measured ones, and within 25% four times in five, though small ones can be far off."}, "notes": ["The gradients are for atoms at rest. Vzz is the tensor's principal value of largest size. A coupling is the size of eQVzz/h, for the isotope's tabulated quadrupole moment Q (Stone, IAEA, INDC(NDS)-0833, 2021). A site's number counts its element's sites in the structure's order.", "The gradient at Pd is what is left of large parts that cancel. In our repeats of gradients over 0.3 × 10²¹ V/m² that passed our other checks, our DFT code's and VASP's sizes differed by over a quarter at 3 of 36 sites of Pd and 12 of 55 of Pt."], "caution": "Some of these results are doubtful; see the notes after them.", "structure": {"cell": {"a": 4.402, "b": 9.093, "c": 13.353}, "sites": [["La", "2a", 0, 0, 0], ["La", "4i", 0, 0, 0.305], ["Pd", "4h", 0, 0.2087, 0.5], ["Zn", "2d", 0.5, 0, 0.5], ["Zn", "8l", 0, 0.2844, 0.1255], ["Zn", "8l", 0, 0.3547, 0.3323]], "relaxed_in": "r²SCAN", "starting_structure": "a calculated one from the Alexandria database"}, "values": {"sites": {"La1": {"Vzz_1e21_V_per_m2": -3.27, "asymmetry": 0.04, "Vzz_axis": "along b", "isotope": "139La", "quadrupole_coupling_size_MHz": 16.3, "highest_NQR_line_MHz": 3.49}, "La2": {"Vzz_1e21_V_per_m2": -5.87, "asymmetry": 0.76, "Vzz_axis": "along a", "isotope": "139La", "quadrupole_coupling_size_MHz": 29.2, "highest_NQR_line_MHz": 5.88}, "Pd": {"Vzz_1e21_V_per_m2": 9.29, "asymmetry": 0.58, "isotope": "105Pd", "quadrupole_coupling_size_MHz": 148, "highest_NQR_line_MHz": 42.0}, "Zn1": {"Vzz_1e21_V_per_m2": -3.85, "asymmetry": 0.32, "isotope": "67Zn", "quadrupole_coupling_size_MHz": 11.4, "highest_NQR_line_MHz": 3.34}, "Zn2": {"Vzz_1e21_V_per_m2": 4.46, "asymmetry": 0.66, "isotope": "67Zn", "quadrupole_coupling_size_MHz": 13.2, "highest_NQR_line_MHz": 3.68}, "Zn3": {"Vzz_1e21_V_per_m2": -4.69, "asymmetry": 0.36, "isotope": "67Zn", "quadrupole_coupling_size_MHz": 13.8, "highest_NQR_line_MHz": 4.05}}}, "ground_state": {"method": "r²SCAN", "program": "our DFT code", "energy_above_hull_meV_per_atom": 30, "magnetic_order": "none"}, "notes_on_the_results": {"notes": ["At Pd, Zn1, Zn2 and Zn3, a coarser mesh of k-points may change the gradient by up to a quarter, or by 0.04 × 10²¹ V/m² where it is small."]}, "run_times": {"this_property": ["Our DFT code, r²SCAN single point with electric field gradients, 2 runs (14 atoms): 17 s (324 k-points) and 25 s (675 k-points) on 16 vCPUs (AMD EPYC)."]}}